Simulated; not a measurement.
{"formula": "LiSiON", "space_group": "Pca2_1", "property": "lattice thermal conductivity", "of": {"temperature_K": 600}, "method": {"name": "the phonons' Boltzmann equation with three-phonon, four-phonon and isotope scattering, and wave-like tunnelling between branches, on forces from r²SCAN", "program": "The DFT code, phono3py 4.13 and FourPhonon 1.3, with our own scripts for the force constants", "known_error": "In our test of r²SCAN near 300 K on 44 crystals that are bonded in three dimensions, it lay typically 13% above single crystals' measured values and 50% above polycrystals', and one in ten was off by a factor of 2."}, "notes": ["The crystal is taken as perfectly ordered, and any mixing of its elements on one kind of site, as in a solid solution, would usually lower the conductivity, and greatly if their masses differ widely.", "The conductivity is a mean over directions, for the perfect lattice as it is at 0 K, whether or not that survives to this temperature.", "The force constants were fitted to the forces in 86 randomly displaced supercells, with Born charges found by perturbation theory with r²SCAN.", "The strongest bonds set the cubic forces' share, which says little of a loosely held atom.", "The carriers' medians are weighted by the heat that each mode carries, and that of the free path needn't be the product of the other two. These medians follow whichever modes still carry the heat, so more scattering can raise them.", "The carriers' speed along a direction is only its part that way, and the figures that name no direction are of the mean.", "Branches are counted from the lowest at each wavevector.", "The phonons' mesh has 441 wavevectors, and a listed mode's share of the heat is that of all its equivalent wavevectors together. The modes nearest Γ also stand for the longer waves that the mesh misses, so their shares, and those of the lowest frequencies, depend on the mesh.", "Tunnelling between branches is in the conductivity, and is left out of the shares of the heat and of the medians.", "Wavevectors q are in the reciprocal axes of the conventional cell.", "The remaining notes are on the crystal's structure and ground state.", "The gap in r²SCAN is typically 20 to 30% too narrow, by our tests."], "structure": {"cell": {"a": 5.186, "b": 6.348, "c": 4.747}, "sites": [["Li", "4a", 0.0979, 0.1132, 0], ["Si", "4a", 0.0809, 0.6207, 0.0132], ["O", "4a", 0.0397, 0.1555, 0.5942], ["N", "4a", 0.1088, 0.5855, 0.6493]], "relaxed_in": "r²SCAN", "starting_structure": "a calculated one from the Materials Project"}, "values": {"conductivity_W_per_m_K": 9.9, "conductivity_by_axis_W_per_m_K": {"a": 11, "b": 5.9, "c": 13}, "isotopically_pure_conductivity_W_per_m_K": 10, "conductivity_in_100_nm_grains_W_per_m_K": 7.5, "conductivity_by_axis_within_one_100_nm_grain_W_per_m_K": {"a": 8.2, "b": 4.5, "c": 9.8}, "frequency_below_which_heat_is_carried_in_100_nm_grains_cm-1": {"50%": 145, "90%": 587}, "percent_of_heat_by_the_lowest_three_branches_in_100_nm_grains": 68, "lattice_thermal_diffusivity_mm2_per_s": 2.7, "isochoric_heat_capacity_MJ_per_m3_K": 3.64, "heat_carriers": {"median_free_path_nm": 23, "median_speed_km_per_s": 5.0, "median_lifetime_ps": 4.2, "percent_of_heat_capacity_that_carries_half_the_heat": 0.94}, "heat_carriers_along_the_best_direction": {"median_speed_km_per_s": 4.0, "median_lifetime_ps": 3.8, "percent_of_heat_capacity_that_carries_half_the_heat": 0.71}, "heat_carriers_along_the_worst_direction": {"median_speed_km_per_s": 3.1, "median_lifetime_ps": 5.7, "percent_of_heat_capacity_that_carries_half_the_heat": 0.37}, "frequency_below_which_heat_is_carried_cm-1": {"50%": 123, "90%": 410}, "percent_of_heat_by_frequency_cm-1": {"0 to 100": 39, "100 to 200": 38, "200 to 300": 7, "300 to 400": 6, "400 to 500": 2, "500 to 600": 1, "600 to 700": 4, "over 700": 3}, "percent_of_heat_by_branch": {"1": 23, "2": 37, "3": 16, "4": 1, "5": 2, "6": 1, "7 to 48": 20}, "modes_that_carry_the_most_heat": [{"branch": 2, "at": "q = (1/7, 0, 0)", "equivalent_wavevectors": 2, "frequency_cm-1": 58, "speed_km_per_s": 6.3, "lifetime_ps": 30, "percent_of_heat": 3.5}, {"branch": 2, "at": "q = (0, 0, 1/9)", "equivalent_wavevectors": 2, "frequency_cm-1": 49, "speed_km_per_s": 6.1, "lifetime_ps": 38, "percent_of_heat": 3.3}, {"branch": 2, "at": "q = (1/7, 1/7, 1/9)", "equivalent_wavevectors": 8, "frequency_cm-1": 83, "speed_km_per_s": 5.9, "lifetime_ps": 12, "percent_of_heat": 3.2}, {"branch": 2, "at": "q = (1/7, 0, 1/9)", "equivalent_wavevectors": 4, "frequency_cm-1": 74, "speed_km_per_s": 6.1, "lifetime_ps": 14, "percent_of_heat": 2.4}, {"branch": 2, "at": "q = (1/7, 1/7, 0)", "equivalent_wavevectors": 4, "frequency_cm-1": 71, "speed_km_per_s": 6.0, "lifetime_ps": 14, "percent_of_heat": 2.3}, {"branch": 2, "at": "q = (0, 1/7, 1/9)", "equivalent_wavevectors": 4, "frequency_cm-1": 63, "speed_km_per_s": 5.8, "lifetime_ps": 15, "percent_of_heat": 2.1}, {"branch": 1, "at": "q = (0, 0, 1/9)", "equivalent_wavevectors": 2, "frequency_cm-1": 40, "speed_km_per_s": 5.1, "lifetime_ps": 31, "percent_of_heat": 1.9}, {"branch": 3, "at": "q = (0, 0, 1/9)", "equivalent_wavevectors": 2, "frequency_cm-1": 83, "speed_km_per_s": 10, "lifetime_ps": 7.7, "percent_of_heat": 1.8}], "heat_capacity_weighted_anharmonic_linewidth_percent_of_frequency": 2.1, "cubic_forces_at_classical_thermal_displacements_percent_of_harmonic": 19, "four_phonon_percent_of_heat_carrying_phonons_scattering": 11, "tunnelling_percent_of_conductivity": 9}, "ground_state": {"method": "r²SCAN", "program": "dft", "energy_above_hull_meV_per_atom": 0, "magnetic_order": "none"}, "notes_on_the_results": {"notes": ["The conductivity would be 13% higher without four-phonon scattering, and unchanged in the relaxation-time approximation.", "Our own correction for the longest sound waves, which phono3py's mesh samples poorly, gives 13% of the conductivity.", "The grains' walls are taken to scatter every phonon. The conductivity in grains includes 0.92 W/(m K) of tunnelling, which was calculated again with the walls' scattering added to the modes' widths. The values by axis within one grain include tunnelling.", "Tunnelling isn't calculated again for the mean values without four-phonon scattering and with one isotope of each element, but is held at 0.91 W/(m K).", "By the fitted force constants, the lowest optical mode at Γ is 206 cm⁻¹, with 44% of its kinetic energy on O, 24% on N, 21% on Si and 10% on Li; and the lowest mode of the waves that double the cell, at q = (0, 1/2, 0), is 98 cm⁻¹, moving the atoms mostly along a, with 54% of its kinetic energy on Si, 30% on N and 14% on O. A mode can be low because its atoms are heavy, so these shares needn't show which atom is held most loosely.", "A separate calculation of its harmonic spectrum, by frozen waves, found no imaginary mode at its own wavevectors."]}, "run_times": {"this_property": ["Drawing of randomly displaced supercells: 3 s on 4 vCPUs (AMD EPYC).", "r²SCAN single point, 52 runs: from 5 s (64 atoms, 2×2×2 k-mesh) to 16 s (80 atoms, 12 k-points) on 16 vCPUs (AMD EPYC), summing to 7.7 min.", "r²SCAN single point, 38 runs: from 8 s (64 atoms, 3 k-points) to 21 s (80 atoms, 4 k-points) on 4 vCPUs (AMD EPYC), summing to 9.3 min.", "r²SCAN DFPT permittivity and Born charges with their ground state (16 atoms, 72 k-points, further k-points of its own for the field's response): 31 s on 4 vCPUs (Intel Xeon Platinum 8488C).", "phono3py and FourPhonon, phonon Boltzmann transport with three-phonon scattering and randomly sampled four-phonon processes, after a fit of force constants to given forces (16 atoms, 441 three-phonon q-points): 3.2 min on 16 vCPUs (AMD EPYC).", "Together these used 3.6 vCPU-hours."]}}